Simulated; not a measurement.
{"formula": "Tl2ZrBr4Cl2", "space_group": "C2/m", "property": "electric field gradients and quadrupole couplings", "method": {"name": "r²SCAN+rVV10", "program": "dft", "known_error": "In our tests on 74 crystals, 83 quadrupole couplings of various elements lay typically 10% from the measured ones, and within 25% four times in five, though small ones can be far off."}, "notes": ["The gradients are for atoms at rest. Vzz is the tensor's principal value of largest size. A coupling is the size of eQVzz/h, for the isotope's tabulated quadrupole moment Q (Stone, IAEA, INDC(NDS)-0833, 2021).", "Spin–orbit coupling is left out, which can move the gradients at and beside Tl. In our tests it moved some heavy elements' by next to nothing, and Bi's in Bi₂Se₃ by over half.", "We haven't compared a gradient at Tl with measurement, so the known error doesn't cover it.", "The remaining notes are on the crystal's structure and ground state.", "The gap of a halide in r²SCAN+rVV10 is typically 25 to 35% too narrow, by our tests."], "structure": {"cell": {"a": 12.209, "b": 7.398, "c": 7.557, "beta": 127.58}, "sites": [["Tl", "4i", 0.2472, 0, 0.7317], ["Zr", "2a", 0, 0, 0], ["Br", "8j", 0.034, 0.2502, 0.789], ["Cl", "4i", 0.2486, 0, 0.3045]], "relaxed_in": "r²SCAN+rVV10", "starting_structure": "a calculated one from the Alexandria database"}, "values": {"sites": {"Tl": {"Vzz_1e21_V_per_m2": -3.79, "asymmetry": 0.33}, "Zr": {"Vzz_1e21_V_per_m2": -5.67, "asymmetry": 0.16, "isotope": "91Zr", "quadrupole_coupling_size_MHz": 24.1, "highest_NQR_line_MHz": 7.2}, "Br": {"Vzz_1e21_V_per_m2": 7.85, "asymmetry": 0.64, "isotope": "79Br", "quadrupole_coupling_size_MHz": 58.6, "highest_NQR_line_MHz": 31.3}, "Cl": {"Vzz_1e21_V_per_m2": 3.21, "asymmetry": 0.06, "Vzz_axis": "towards a neighbouring Zr", "isotope": "35Cl", "quadrupole_coupling_size_MHz": 6.35, "highest_NQR_line_MHz": 3.18}}}, "ground_state": {"method": "r²SCAN+rVV10", "program": "dft", "energy_above_hull_meV_per_atom": 0, "magnetic_order": "none"}, "notes_on_the_results": {"notes": ["By Löwdin's projections, Cl's p orbital along the axis of Vzz holds 1.76 electrons, and the two across it 1.83 each on average. These counts move charge from anions to cations, so they compare only between sites with like neighbours, and to about 0.03 electron. In our tests an imbalance of under 0.2 electron followed the gradient poorly."]}, "run_times": {"this_property": ["r²SCAN+rVV10 single point with electric field gradients (9 atoms, 144 k-points): 21 s on 4 vCPUs (Intel Xeon).", "r²SCAN+rVV10 single point (9 atoms, 144 k-points): 29 s on 4 vCPUs (Intel Xeon).", "Together these used 3.3 vCPU-minutes."]}}